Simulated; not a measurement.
{"material": "amorphous Ge₁₁Te₈₉", "nominal_atomic_percent": {"Ge": 11.0, "Te": 89.0}, "how_its_cells_were_made": "A learned potential (a NEP) cooled 6 melts of about 100 atoms (starting temperature 1200 K) at 0.7 K/ps, under 0.3 GPa, and another, PET-MAD, annealed them. VASP, in r²SCAN+rVV10 without spin, then relaxed each glass's atoms and volume at 0 K. The melts were cooled under a load, which was chosen to bring six trial glasses near their measured densities. So fast a quench leaves more disorder than a real glass has, and the composition may really crystallise or unmix.", "cell": "Number 2 of 6. One cell's values scatter about the glass's.", "atoms_in_the_cell": {"Ge": 11, "Te": 89}, "structure": {"method": "A learned potential's quench, last relaxed in r²SCAN+rVV10 by our DFT code.", "cubic_cell_side_angstrom": 15.229, "positions_angstrom": {"Ge": [[6.62, 12.44, 4.94], [0.06, 7.2, 1.77], [11.82, 8.65, 1.12], [11.82, 4.49, 7.02], [10.91, 14.92, 8.7], [8.6, 13.88, 5.54], [7.83, 2.36, 11.37], [7.22, 14.53, 9.07], [6.68, 9.33, 2.57], [13.51, 9.52, 4.73], [11.96, 5.97, 9.12]], "Te": [[0.66, 9.89, 3.34], [12.33, 2.29, 9.8], [14.48, 12.46, 6.61], [1.8, 3.9, 12.36], [5.3, 3.03, 11.14], [4.49, 2.8, 7.15], [6.4, 8.47, 11.54], [13.04, 7.23, 3.24], [2.39, 1.89, 4.05], [13.8, 6.09, 10.95], [5.63, 8.35, 0.37], [12.43, 9.06, 11.21], [5.88, 4.79, 13.29], [3.43, 6.56, 2.23], [1.9, 8.35, 10.6], [7.2, 11.33, 13.97], [1.84, 8.11, 5.69], [13.93, 9.24, 14.78], [0.95, 12.47, 4.51], [12.21, 3.66, 12.29], [0.97, 6.21, 13.58], [0.72, 11.42, 12.71], [3.62, 5.32, 6.42], [2.11, 1.99, 8.4], [3.48, 10.46, 0.87], [0.67, 4.13, 9.64], [7.04, 4.59, 4.92], [10.76, 11.35, 11.18], [7.92, 0.73, 7.0], [5.66, 15.11, 13.85], [7.13, 1.18, 2.84], [14.77, 0.53, 13.42], [14.49, 5.01, 6.79], [13.12, 13.52, 9.73], [12.07, 11.05, 2.95], [14.49, 5.04, 0.24], [7.97, 12.03, 8.68], [4.58, 14.07, 5.13], [4.75, 0.08, 9.42], [8.66, 8.17, 9.73], [1.2, 5.6, 3.68], [12.21, 2.16, 1.37], [9.85, 10.21, 4.52], [2.71, 9.65, 13.44], [14.94, 7.71, 7.52], [5.23, 12.59, 12.37], [9.75, 5.71, 10.81], [15.05, 0.03, 0.99], [12.08, 0.92, 6.55], [5.17, 10.46, 10.19], [9.08, 7.29, 13.94], [8.5, 15.09, 11.27], [10.84, 1.48, 13.66], [10.82, 6.68, 5.78], [5.16, 6.85, 8.11], [8.28, 6.28, 6.81], [0.73, 11.0, 8.64], [12.32, 13.08, 12.65], [1.92, 13.3, 11.08], [4.13, 3.31, 14.96], [5.1, 8.58, 4.51], [10.41, 4.27, 1.75], [8.48, 13.73, 14.76], [9.9, 9.9, 14.69], [15.0, 1.73, 5.35], [7.46, 6.05, 0.69], [8.93, 8.04, 3.02], [11.81, 6.11, 14.74], [11.62, 8.55, 8.53], [6.5, 10.23, 6.32], [9.01, 3.51, 9.26], [14.59, 0.69, 10.11], [3.68, 13.4, 7.61], [12.3, 14.04, 4.68], [3.68, 6.37, 10.44], [9.04, 2.81, 4.03], [9.84, 14.75, 3.41], [13.46, 3.36, 3.74], [1.32, 2.32, 1.58], [2.94, 10.37, 7.18], [6.83, 11.92, 2.39], [14.77, 11.39, 1.08], [5.04, 4.26, 2.17], [4.59, 14.9, 1.17], [2.49, 13.15, 0.84], [11.07, 12.71, 0.03], [2.23, 0.29, 12.81], [8.5, 3.11, 13.8], [10.33, 12.62, 7.09]]}}, "density": {"method": "The volume that VASP's r²SCAN+rVV10 gave after the learned potential's quench.", "known_error": "It was about 4% under the measured density in 32 chalcogenide glasses and films.", "g_per_cm3": 5.72}, "thermal_conductivity": {"method": "Calculated by the harmonic theory of Allen and Feldman, in r²SCAN+rVV10 without spin, by our plane-wave PAW DFT code. That relaxed the cell's atoms again at its volume, to 0.003 eV/Å, and found its force constants by perturbation theory, at 300 eV and Γ. They were interpolated to 4×4×4 wavevectors. The long-ranged forces of the Born charges are left out in this cell, where the filled and empty levels at that k-point, which may be a defect's, lie within 0.5 eV, and the levels there are smeared by 0.05 eV. A mode's diffusivity sums its couplings to the others by the heat flux, and we gave that sum's delta function a Gaussian's standard deviation of 0.25 meV, which is four spacings of the lower half of the modes. The modes have Bose–Einstein statistics, and the structure is frozen at every temperature. Anharmonicity, the long free paths of sound waves, any electrons' heat and a film's interfaces are left out.", "known_error": "It usually reads low, and it failed its check on changes. For about 35 chalcogenide glasses and films at room temperature, it gave a median of about 0.75 of the measured value, and 0.6 to 1.15 for eight in ten. Most bulk selenides read about 0.7, as did Ge₂Sb₂Te₅, the best-measured film, while one laboratory's films and two Te-rich glasses mostly read high. It followed the changes among bulk Ge–Ga–Se glasses, but among like tellurides it did worse than assuming none. Other temperatures are unchecked, and many such glasses soften or crystallise below 600 K.", "at_300_k_w_per_m_k": 0.146, "along_x_y_and_z_at_300_k_w_per_m_k": [0.16, 0.138, 0.141], "by_temperature_w_per_m_k": {"100 K": 0.139, "150 K": 0.143, "200 K": 0.145, "250 K": 0.146, "300 K": 0.146, "400 K": 0.147, "500 K": 0.147, "600 K": 0.147}}, "run_times": ["r²SCAN+rVV10 relaxation, perturbation theory and Allen–Feldman sums in our DFT code (100 atoms): 3,727 s on 16 vCPUs (AMD EPYC)."]}